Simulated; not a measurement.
{"formula": "Sr4PS2", "space_group": "Cmcm", "property": "magnetic moments under pressure", "method": {"name": "r²SCAN+rVV10, from cells of slightly less and more volume with the shape and atoms relaxed, at 0 K", "program": "dft", "known_error": "In our tests of r²SCAN on three strongly magnetic metals, the net moment's fall with pressure was within 12% of the measured one in two of them, but three times too small in YFe₂, and in 29 crystals whose d ln m/d ln V was 1 or more, another meta-GGA found no magnetic order in half, and typically differed by a factor of two in the rest."}, "notes": ["The remaining notes are on the crystal's structure and ground state.", "r²SCAN+rVV10 can give a metal moments that are too large, or that the real one lacks, and can choose the wrong order."], "caution": "The crystal's structure or ground state is in some doubt; see the notes after the results.", "structure": {"cell": {"a": 4.267, "b": 13.868, "c": 14.232}, "sites": [["Sr", "4a", 0, 0, 0], ["Sr", "4c", 0, 0.4555, 0.25], ["Sr", "8f", 0, 0.2738, 0.6272], ["P", "4c", 0, 0.1149, 0.25], ["S", "8f", 0, 0.3662, 0.0576]], "relaxed_in": "r²SCAN+rVV10", "starting_structure": "a calculated one from the Alexandria database"}, "values": {"log_moment_slope_with_log_volume": -0.05, "hydrostatic_bulk_modulus_GPa": 42.8}, "ground_state": {"method": "r²SCAN+rVV10", "program": "dft", "energy_above_hull_meV_per_atom": 83, "magnetic_order": "ferromagnetic", "kind_of_order_is_decided_in_this_method": false}, "notes_on_the_results": {"notes": ["With 2% less and more volume (steps of 0.02 in ln V), and the shape and atoms relaxed, in the same magnetic order, the pressure changes by +0.89 and −0.82 GPa, which is a bulk modulus of 42.8 GPa. Each 1% of volume changes a by 0.27%, b by 0.35% and c by 0.38%.", "The integral of the spin density's size, which is 0.14 μB per atom, changes by +0.05% when squeezed and by −0.15% when stretched, so d ln m/d ln V is −0.05. The net moment changes by 0.000 and −0.001 μB per formula unit.", "The remaining notes are on the crystal's structure and ground state.", "The magnetic order is undecided, since a rougher run with opposed spins, which are slight within the atomic spheres, ended near or below parallel spins and wasn't followed up.", "The ground state's bands, in r²SCAN+rVV10, touch or overlap only slightly, and that functional can close a real gap."]}, "run_times": {"this_property": ["r²SCAN+rVV10 relaxation in a fixed cell, 6 runs (14 atoms, 240 k-points, spin-polarised): from 45 s (1 step) to 85 s (4 steps) on 16 vCPUs (Intel Xeon), summing to 6.5 min."]}}